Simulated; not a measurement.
{"formula": "YPu2Br6", "space_group": "C2/m", "property": "magnetic ground state among collinear orders", "method": {"name": "r²SCAN+rVV10", "program": "dft", "known_error": "On compounds of Ce, Yb and the actinides in our tests, it told rightly whether a magnet has a net moment or is an antiferromagnet in 29 of 41, and gave moments to 30 of 43 that have no magnetic order."}, "notes": ["The moments are spins alone, and a site's is that within a sphere whose radius is about 0.4 of its atom's shortest bond.", "The values with spin–orbit coupling rest on a further run, with no atom moved and the spins started along c. All the others leave it out. A small change in an actinide's spin doesn't show that the coupling matters little.", "The polarisation is averaged over about 0.1 eV.", "A partly filled 5f shell has several states in r²SCAN, and a calculation can end in one that is up to 0.1 eV per atom above the lowest, with another gap and another ranking of the magnetic orders. In our tests, r²SCAN's volumes for metals with moments on plutonium ran from 6% too small to 10% too large.", "The moments on plutonium are the spins alone, without the orbital moment, which opposes the spin and is usually as large or larger. The real moments on plutonium, and their order, may be quite different, and in many such metals they vanish. With five 5f electrons plutonium's real moment is about 1 μB at most, and with six it is zero, so a larger spin here doesn't mean a larger real moment.", "Without a U, r²SCAN+rVV10 can turn an insulating oxide or halide with moments into a metal.", "r²SCAN+rVV10 can give a metal moments that are too large, or that the real one lacks, and can choose the wrong order."], "caution": "Some of these results are doubtful; see the notes after them.", "structure": {"cell": {"a": 15.566, "b": 3.847, "c": 9.714, "beta": 106.64}, "sites": [["Y", "2a", 0, 0, 0], ["Pu", "4i", 0.3202, 0, 0.6407], ["Br", "4i", 0.0231, 0, 0.2984], ["Br", "4i", 0.3207, 0, 0.337], ["Br", "4i", 0.3604, 0, 0.9706]], "relaxed_in": "r²SCAN+rVV10", "starting_structure": "a calculated one from the Alexandria database"}, "values": {"magnetic_order": "ferromagnetic", "kind_of_order_is_decided_in_this_method": false, "net_moment_μB_per_formula_unit": 12.29, "magnetisation_T": 0.51, "site_moments_μB": {"Y": -0.08, "Pu": 5.35}, "spin_polarisation_at_fermi_level_percent": 86, "with_spin_orbit": {"sizes_of_spin_moments_μB": {"Pu": 5.17}, "net_spin_moment_μB_per_formula_unit": 12.14}, "without_it_on_the_same_k_points": {"sizes_of_spin_moments_μB": {"Pu": 5.36}, "net_spin_moment_μB_per_formula_unit": 12.4}, "list_of_orders": [{"order": "parallel spins", "energy_meV_per_magnetic_atom": 0}, {"order": "spins opposed in none of the Pu–Pu pairs at 3.54 Å, all at 6.89 Å and none at 7.55 Å", "energy_meV_per_magnetic_atom": 1.1}, {"order": "spins opposed in none of the Pu–Pu pairs at 3.54 Å, none at 6.89 Å and all at 7.55 Å", "energy_meV_per_magnetic_atom": 11.2}, {"order": "spins opposed in none of the Pu–Pu pairs at 3.54 Å, all at 6.89 Å and all at 7.55 Å", "energy_meV_per_magnetic_atom": 11.9}, {"order": "spins opposed in all of the Pu–Pu pairs at 3.54 Å, all at 6.89 Å and all at 7.55 Å", "energy_meV_per_magnetic_atom": 217}]}, "ground_state": {"method": "r²SCAN+rVV10", "program": "dft", "energy_above_hull_meV_per_atom": 43}, "notes_on_the_results": {"notes": ["By their coarse meshes of k-points, the list's energies can be several meV off.", "The magnetic order is undecided, since the lowest states are too close to rank with confidence. One of them has opposed spins and no net moment, and the values are for another.", "This is the lowest state found from 18 collinear starts. The list's distances and energies, per Pu, are from rougher runs with fewer k-points, on the structure relaxed from parallel spins. With the full k-points, and relaxed only where that promised a gain, the best other state lies 3.9 meV per Pu higher. The list leaves out further states, from +133 up.", "It isn't a half-metal: the majority spin has a gap of 0.05 eV, but the Fermi level lies 0.18 eV above it. DFT can miss strong correlation in the 5f bands of plutonium, so the real states at the Fermi level may be quite different.", "Spin–orbit coupling takes the ground state's density of states at the Fermi level from 0.53 to 0.82 per eV per atom. So large a change may come from a sharp peak, and is then unreliable."]}}